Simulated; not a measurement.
{"title": "Selective deposition: Mo(CO)₆ [hexacarbonylmolybdenum] on a layer of the inhibitor SiPh(OMe)₃ [trimethoxy(phenyl)silane] on amorphous Al₂O₃ with 7.2 OH per nm²", "layer": {"each_molecule_binds_by": "SiPh(OMe)₃ + H* → SiC₈H₁₁O₂* + CH₄O", "molecules_in_the_full_cell": 2, "molecules_per_nm2": 1.8, "note": "The layer is taken as given here, whether or not it would form and last at a process's temperature."}, "notation": "A star marks what is bound to the surface, and an inhibitor's group is written as its formula in square brackets.", "series": [{"series": "Selective deposition: Mo(CO)₆ [hexacarbonylmolybdenum] on a layer of SiPh(OMe)₃ [trimethoxy(phenyl)silane] on each surface", "what_changes": "the surface"}, {"series": "Selective deposition: each precursor on a layer of SiPh(OMe)₃ [trimethoxy(phenyl)silane] on amorphous Al₂O₃ with 7.2 OH per nm²", "what_changes": "the precursor"}, {"series": "Selective deposition: Mo(CO)₆ [hexacarbonylmolybdenum] on a layer of each inhibitor on amorphous Al₂O₃ with 7.2 OH per nm²", "what_changes": "the inhibitor"}], "method": {"slab": "The slab was cut from a glass that the learned potential PET-MAD-S 1.6 quenched from the melt, and that r²SCAN+rVV10 relaxed to zero stress. Its lower part is held, and carries three split water molecules. That potential placed the water, and annealed the slab, and r²SCAN+rVV10 then chose among several forms. Learned potentials proposed the layer's packing. For this record DFT relaxed all but the 52 held atoms of the slab's 153 (Al₃₆Si₂C₁₆H₃₄O₆₅), in a periodic cell of 10.36 by 10.70 Å at 90° (1.11 nm²) that is 32.5 Å high. Those atoms and that height are the full layer's.", "dft": "Plane-wave PAW DFT, with a cutoff of 540 eV (around which the plane waves fade out), the Γ point alone, Gaussian smearing of 0.01 eV and a dipole correction. Each gas is one molecule in a box, at the same cutoff. Structures were converged on r²SCAN+rVV10's own forces, to 0.05 eV/Å, or at worst 0.1, unless a doubt says otherwise, by our optimiser, in which a learned potential only chooses the next point. Each energy is then a single point with a search for lower electronic states, magnetic ones included. The values in HSE06-D3(BJ), optB88-vdW, rev-vdW-DF2 and ωB97M-V are such single points on r²SCAN+rVV10's structures, and not those methods' own minima or saddles.", "search": "The structures were proposed by the potential PET-MAD (PET-MAD-S 1.6, learned from r²SCAN without spin), with D3(BJ) added. For binding, the whole precursor was dropped on the layer from up to 32 starts, and the lowest were briefly annealed with the layer. A reaction's own start counts as bound too, unless the potential's way in to it has a hump that would hinder it. A lower start behind such a hump is noted, or listed as a reaction if it binds by over 1.8 eV. Each search's energies count from the lowest, in DFT, of a few forms of the layer alone, among them any lower one that it had itself made. These reactions were searched, unless a note says otherwise: up to three sorts with the face itself, at the roomiest places that the layer leaves, and the likeliest of a few sorts of attack on the inhibitor. For each, the precursor was lowered into the layer from up to 32 starts, held with its bonds half made, and annealed. The lowest structures were climbed to saddles, or scanned along those bonds. Where the top was low, the precursor was also drawn back out by stages, to look for a higher point on its way in. DFT then converged the best path's top and its products, but didn't follow the path between them. A saddle has a negative curvature in DFT along the reacting bonds, and may have soft unstable motions besides. Where none was reached, the top is a structure that springs held, without the springs' energy, which can lie above or below the true saddle. Where the way in has a top too, the values are for the one whose free energy at 500 K is estimated to be higher, and each rate takes whichever is higher by its own method and temperature. A second learned potential also annealed some of the best structures, and its structure is used where DFT found that clearly lower. A lower pose or path, or another reaction altogether, may exist.", "states": "All of these are r²SCAN+rVV10's, unless a key names another method. An atom's number is its place in the cell, and a bonded neighbour is any atom within about 1.3 times the sum of the covalent radii, which at a saddle can be a mere contact. Energies count from the surface before the step, with any arriving gas far away. A slab's gap and edges are those of the whole thin slab at its k-points, surface states and underside included, so they aren't the material's own. The dipole is the whole cell's, and is positive where its positive end is on top. The room above a site is the mean distance to the inhibitors' nearest heavy atom from points 1.5, 3 and 4.5 Å above it, each counted up to 6 Å. Positions are those of the precursor and the atoms that hold it, with the vacuum along +z.", "rates": "Rates are by transition-state theory, from each named method's energies on r²SCAN+rVV10's structures, with a value for each temperature. The spread is the range of the methods' logarithms. rev-vdW-DF2 and optB88-vdW are close kin, so their agreement shows little. Gases are ideal, with their translation, rigid rotation, symmetry number and spin. Calculated vibrations are r²SCAN+rVV10's harmonic ones, of the whole molecule and of the surface's light atoms that it engages. A small imaginary one counts as real, and any under 50 cm⁻¹ is raised to that. Estimated vibrations come from a rule of ours, which turns a gas's rigid motions into soft vibrations and is fitted to calculated ones, so their prefactors are only typical ones. On 919 calculated states, most of them outside that fit, it misses the free energy's thermal part by 12% on average (about 13-fold in a rate at 280 °C), and by far more with bulky ligands, so it's shifted to match a like calculated state where there is one. For a bulky precursor that is bonded or reacting on an insulator's layer, that shift instead comes from fits of ours to how tightly its structure is held, made on about 4,000 calculated states. With each face left out in turn, they miss those states' thermal part by 5% on average (about threefold in a rate at 250 °C). They're less sure in the most crowded states, and at a top that is no saddle. Every site is taken to cover 0.2 nm², to match the calculated one, to ignore its neighbours and to trap each molecule that strikes it while it's empty. Desorption follows from that by detailed balance. “At once” marks a constant over kT/h, about 10¹³ s⁻¹, where this theory fails and no spread is given. A reaction's rate is how fast an unreacted site is converted for good, if that were its only reaction. A product can fall back until its by-product leaves, or until a further step uses it up, which is assumed to take a second. Only the time that a site spends unreacted is counted, so a rate can exceed that step's. The rate includes the wait for a molecule, so it can't exceed the collisions, and methods that all reach that limit may still differ on the barrier. Tunnelling, other conformers and a weakly bound molecule's free gliding are left out, so the spread isn't the whole error. These are single steps on an ideal face, and not rates of growth."}, "known_errors": ["This method's transition states missed our check against measurements: r²SCAN+rVV10 put 18 of 19, mostly of small molecules on silicon and metals, lower against the gas than experiments do, and was off by 0.38 eV on average (76% of their mean size, or 3.7 decades in a rate at 250 °C), and rev-vdW-DF2 by 0.30 eV (59%). A second check judged r²SCAN+rVV10's mean errors by pass marks that we fixed beforehand. Its measurements are mostly of small molecules, and its desorptions mostly of weakly bound ones, near 200 K. The 55 free-energy barriers to desorption from metals were 22% off, mostly too high, which passes, but is no better than guessing one value for all (rev-vdW-DF2 was 30% off, mostly too low, and misses). Without Au and Ag r²SCAN+rVV10's error is 32%, which would miss. The 31 on bare oxides and graphite were 18% off, which passes (rev-vdW-DF2 was 29% off, and misses). The 20 prefactors of desorption were 1.5 decades off, mostly too high, which only just passes, but is no better than guessing one value for all. The 16 free-energy barriers to a first reaction on metals were 26% off, mostly too low, which misses (rev-vdW-DF2 was 26% off, mostly too low, and misses). The 14 free-energy barriers to a layer's decomposition on metals were 51% off, mostly too high, which misses, and is no better than guessing one value for all (rev-vdW-DF2 was 50% off, and misses). The worst was four times too high, in a perfect layer that left its fragments no free site, and 3 more layers gave no value. The 10 chances that a precursor reacts at a collision were 4.2 decades off, too high in 8, which misses, and is no better than guessing one value for all (rev-vdW-DF2 was 4.0 decades off, too high in 8, and misses). About half of those references are our estimates from the dose that saturates a face, whereas the calculation is for its best site. The 12 chances that H₂ or CH₄ reacts at a collision with a metal were 1.6 decades off, too high in 12, which passes (rev-vdW-DF2 was 1.0 decades off, too high in 10, and passes). The 43 full layers' densities were 27% off, which misses. On metals the outcome was right for 42 of 43 molecules that react on heating, and 18 of 27 that leave whole, which misses. Another 5 of its slowest cases hadn't ended. No rate was checked for a precursor of Mo, Ru or Hf, on a native oxide, or for any precursor on a layer.", "The layer is one packing in a small periodic cell, on an ideal slab, and a missing molecule repeats in every cell. A real layer has a range of gaps, and boundaries and dirt, and can spread aside to make room. A co-reactant can also change it, as by hydrolysing a silane's remaining ligands. So these numbers don't say whether a real film grows. No barrier in a layer has been checked against a measurement.", "Forty cases on layers were searched again, from another seed and with twice the effort. In r²SCAN+rVV10, 76 bound states moved by 0.06 eV on average (5% of the binding), and three were lower by 0.2 to 0.9 eV. 126 reactions' tops moved by 0.15 eV (13% of their mean distance from the gas's level): 12 were lower by 0.2 to 1.3 eV, and 14 higher by 0.2 to 1.0. So the fastest rate at 250 °C moved over a hundredfold on 17 of 75 faces. Both searches share their potentials and their rules for sites, and can miss the same path.", "Outside the rates, energies are electronic ones, extrapolated to no smearing, with no zero-point, thermal or entropy terms and no spin–orbit coupling. They hold for this slab and coverage, and the slab's size wasn't varied for this case.", "These are calculated steps on ideal slabs, and no forecast of whether or where a film grows, even where the methods agree. A rule that we built on such steps called 22 of 50 published cases of selective deposition rightly (44%), where always saying “no selectivity” gets 25.", "The Al₂O₃ slab isn't in its lowest form. The values here count from the slab as it was prepared, unless they say otherwise."], "doubts": ["This is one patch of 1.1 nm² of one glass, whose sites differ from each other and from other patches'."], "on_the_full_layer": {"the_layer_alone": {"room_above_the_roomiest_site_Å": 3.1, "gap_eV": {"r²SCAN+rVV10": 4.17, "HSE06-D3(BJ)": 4.88}, "band_edges_from_the_vacuum_eV": {"r²SCAN+rVV10": {"highest_filled": -6.33, "lowest_empty": -2.16}, "HSE06-D3(BJ)": {"highest_filled": -6.81, "lowest_empty": -1.93}}, "dipole_e_Å": -0.27}, "binding": {"value": {"quantity": "adsorption energy of the whole precursor, which is negative where it binds", "eV": {"r²SCAN+rVV10": -0.61, "HSE06-D3(BJ)": -0.62, "optB88-vdW": -0.77, "rev-vdW-DF2": -0.44, "ωB97M-V": -0.72}, "agreement": "The slab's 5 methods with dispersion agree on the sign, and span 0.33 eV, or 54% of r²SCAN+rVV10's value."}, "held_by": "no bond or hydrogen bond, going by distances", "shortest_distances_Å": {"its C to an inhibitor's H": 2.63}, "height_of_its_Mo_above_the_undisturbed_layer's_highest_heavy_atom_Å": 1.2, "bader_charge_of_the_bound_molecule_e": -0.03}, "reactions": [{"sort": "loss of its CO to the gas", "equation": "Mo(CO)₆ → Mo(CO)₅* + CO"}, {"sort": "an attack at a lone pair of the inhibitor's O", "equation": "[C₈H₁₁O₂Si]* + Mo(CO)₆ → [C₈H₁₁O₂Si]Mo(CO)₅* + CO", "outcome": "DFT converged a saddle, which in the learned potential leads from the whole precursor to the products. On the way in between the inhibitors, the potential found no hump that lay above both its own top of the reaction and a level 1.1 eV under the gas.", "values": [{"quantity": "energy of the saddle, from the layer and the gas apart", "eV": {"r²SCAN+rVV10": 0.7, "HSE06-D3(BJ)": 0.78, "optB88-vdW": 0.54, "rev-vdW-DF2": 0.89, "ωB97M-V": 0.55}, "agreement": "The slab's 5 methods with dispersion agree on the sign, and span 0.35 eV, or 50% of r²SCAN+rVV10's value."}, {"quantity": "barrier, from the bound precursor to the saddle", "eV": {"r²SCAN+rVV10": 1.31, "HSE06-D3(BJ)": 1.4, "optB88-vdW": 1.31, "rev-vdW-DF2": 1.34, "ωB97M-V": 1.27}, "agreement": "The slab's 5 methods with dispersion span 0.13 eV, or 10% of r²SCAN+rVV10's value."}, {"quantity": "reaction energy with all the products on the surface, from the layer and the gas apart", "eV": {"r²SCAN+rVV10": 0.23, "HSE06-D3(BJ)": 0.25, "optB88-vdW": 0.07, "rev-vdW-DF2": 0.43, "ωB97M-V": 0.01}, "agreement": "The slab's 5 methods with dispersion agree on the sign, and span 0.42 eV, or 183% of r²SCAN+rVV10's value."}, {"quantity": "reaction energy with its last product in the gas, from the layer and the gas apart", "eV": {"r²SCAN+rVV10": 0.32, "HSE06-D3(BJ)": 0.38, "optB88-vdW": 0.22, "rev-vdW-DF2": 0.53, "ωB97M-V": 0.1}, "agreement": "The slab's 5 methods with dispersion agree on the sign, and span 0.43 eV, or 134% of r²SCAN+rVV10's value."}], "states": [{"state": "the reaction's top", "energy_eV": 0.7, "lengths_Å": {"Mo154–O150": 2.79, "Mo154–C155": 2.85}, "height_of_its_Mo_above_the_undisturbed_layer's_highest_heavy_atom_Å": 1.1, "bonded_neighbours_Å": {"O150": "C149 1.44, Si132 1.66", "Mo154": "C165 1.93, C163 2.04, C159 2.05, C161 2.05, C157 2.06", "C155": "O156 1.13"}, "bader_charges_e": {"O150": -1.4, "Mo154": 1.44, "C155": 1.13}, "gap_eV": {"r²SCAN+rVV10": 2.51, "HSE06-D3(BJ)": 3.24}, "dipole_e_Å": -0.93}, {"state": "the products on the surface", "energy_eV": 0.23, "lengths_Å": {"Mo154–O150": 2.35, "Mo154–C155": 4.52}, "height_of_its_Mo_above_the_undisturbed_layer's_highest_heavy_atom_Å": 1.1, "bonded_neighbours_Å": {"O150": "C149 1.45, Si132 1.67, Mo154 2.35", "Mo154": "C165 1.96, C157 2.04, C161 2.04, C163 2.05, C159 2.05, O150 2.35", "C155": "O156 1.13"}, "bader_charges_e": {"O150": -1.4, "Mo154": 1.46, "C155": 1.2}, "gap_eV": {"r²SCAN+rVV10": 2.78, "HSE06-D3(BJ)": 3.34}, "dipole_e_Å": -1.05}, {"state": "the surface without what leaves", "energy_eV": 0.32, "lengths_Å": {"Mo154–O150": 2.32}, "height_of_its_Mo_above_the_undisturbed_layer's_highest_heavy_atom_Å": 0.2, "bonded_neighbours_Å": {"O150": "C149 1.45, Si132 1.67, Mo154 2.32", "Mo154": "C165 1.95, C163 2.02, C159 2.03, C161 2.05, C157 2.07, O150 2.32"}, "bader_charges_e": {"O150": -1.41, "Mo154": 1.48}, "gap_eV": {"r²SCAN+rVV10": 2.86, "HSE06-D3(BJ)": 3.58}, "dipole_e_Å": -0.71}], "positions_Å": {"the reaction's top": "Si132 9.94 3.71 18.67; C149 11.26 2.31 20.51; O150 9.99 2.86 20.10; Mo154 8.10 3.04 22.14; C155 7.74 1.45 19.81; O156 7.73 0.35 19.56; C157 9.36 4.67 22.21; O158 10.04 5.58 22.35; C159 9.53 1.95 23.13; O160 10.27 1.37 23.78; C161 6.59 4.18 21.37; O162 5.70 4.84 21.07; C163 6.84 1.47 22.40; O164 6.11 0.62 22.66; C165 7.47 3.58 23.89; O166 7.08 3.90 24.92"}}], "rates": {"celsius": [150, 250, 350], "gas_pressure_Pa": 10, "log10_collisions_with_a_site_per_second": [4.2, 4.2, 4.1], "the_whole_molecule": {"vibrations": "estimated", "entropy_of_adsorption_J_per_mol_K_at_250_C_and_1_bar": -162, "desorption": {"log10_prefactor_per_second_at_250_C": 16.4, "arrhenius_activation_energy_eV_at_250_C": {"r²SCAN+rVV10": 0.5, "optB88-vdW": 0.66, "HSE06-D3(BJ)": 0.5, "ωB97M-V": 0.61}, "log10_rate_constant_per_second": {"r²SCAN+rVV10": [10.5, 11.6, 12.4], "rev-vdW-DF2": [12.5, "at once", "at once"], "optB88-vdW": [8.6, 10.1, 11.1], "HSE06-D3(BJ)": [10.4, 11.6, 12.3], "ωB97M-V": [9.2, 10.6, 11.5], "spread": [3.9, null, null]}}, "log10_share_of_sites_taken_if_it_did_not_react": {"r²SCAN+rVV10": [-6.3, -7.5, -8.3], "rev-vdW-DF2": [-8.3, -9.1, -9.6], "optB88-vdW": [-4.4, -5.9, -7.0], "HSE06-D3(BJ)": [-6.2, -7.4, -8.2], "ωB97M-V": [-5.0, -6.4, -7.4], "spread": [3.9, 3.2, 2.6]}}, "reactions": [{"equation": "Mo(CO)₆ → Mo(CO)₅* + CO"}, {"equation": "[C₈H₁₁O₂Si]* + Mo(CO)₆ → [C₈H₁₁O₂Si]Mo(CO)₅* + CO, where the inhibitor's group is in square brackets", "vibrations": "calculated and estimated", "over_its_transition_state_from_the_bound_molecule": {"log10_prefactor_per_second_at_250_C": 12.9, "arrhenius_activation_energy_eV_at_250_C": {"r²SCAN+rVV10": 1.29, "rev-vdW-DF2": 1.32, "optB88-vdW": 1.3, "HSE06-D3(BJ)": 1.38, "ωB97M-V": 1.25}, "log10_rate_constant_per_second": {"r²SCAN+rVV10": [-2.5, 0.4, 2.4], "rev-vdW-DF2": [-2.8, 0.2, 2.2], "optB88-vdW": [-2.6, 0.4, 2.4], "HSE06-D3(BJ)": [-3.5, -0.4, 1.7], "ωB97M-V": [-2.0, 0.8, 2.8], "spread": [1.5, 1.2, 1.1]}}, "log10_reverse_rate_constant_per_second": {"r²SCAN+rVV10": [7.3, 8.3, 9.0], "rev-vdW-DF2": [7.3, 8.4, 9.1], "optB88-vdW": [7.3, 8.3, 9.0], "HSE06-D3(BJ)": [6.6, 7.7, 8.5], "ωB97M-V": [6.4, 7.6, 8.4], "spread": [0.9, 0.8, 0.7]}, "desorption_of_its_by_product": "at once", "log10_chance_that_a_colliding_molecule_reacts_before_it_leaves": {"r²SCAN+rVV10": [-13.0, -11.2, -10.0], "rev-vdW-DF2": [-15.3, -13.1, -11.5], "optB88-vdW": [-11.1, -9.7, -8.7], "HSE06-D3(BJ)": [-13.9, -12.0, -10.6], "ωB97M-V": [-11.2, -9.8, -8.8], "spread": [4.2, 3.4, 2.8]}, "log10_rate_per_site_per_second_if_it_were_the_only_reaction": {"r²SCAN+rVV10": [-8.8, -7.1, -5.9], "rev-vdW-DF2": [-11.1, -8.9, -7.4], "optB88-vdW": [-6.9, -5.6, -4.6], "HSE06-D3(BJ)": [-9.7, -7.8, -6.5], "ωB97M-V": [-7.0, -5.6, -4.6], "spread": [4.2, 3.3, 2.8]}}]}}, "on_the_layer_with_one_molecule_missing": {"the_layer_alone": {"room_above_the_roomiest_site_Å": 4.2, "gap_eV": {"r²SCAN+rVV10": 4.6, "HSE06-D3(BJ)": 5.26}, "band_edges_from_the_vacuum_eV": {"r²SCAN+rVV10": {"highest_filled": -6.71, "lowest_empty": -2.11}, "HSE06-D3(BJ)": {"highest_filled": -7.14, "lowest_empty": -1.88}}, "dipole_e_Å": -0.24}, "binding": {"value": {"quantity": "adsorption energy of the whole precursor, which is negative where it binds", "eV": {"r²SCAN+rVV10": -0.79, "HSE06-D3(BJ)": -0.86, "optB88-vdW": -1.0, "rev-vdW-DF2": -0.65, "ωB97M-V": -0.86}, "agreement": "The slab's 5 methods with dispersion agree on the sign, and span 0.35 eV, or 44% of r²SCAN+rVV10's value."}, "held_by": "bonding of its O to the face's Al", "shortest_distances_Å": {"its O to the face's Al": 2.32}, "height_of_its_Mo_above_the_undisturbed_layer's_highest_heavy_atom_Å": 0.4, "bader_charge_of_the_bound_molecule_e": -0.04}, "reactions": [{"sort": "loss of its CO to the gas", "equation": "Mo(CO)₆ → Mo(CO)₅* + CO", "outcome": "DFT converged a saddle, which in the learned potential leads from the whole precursor to the products. On the way in between the inhibitors, the potential found no hump that lay above both its own top of the reaction and a level 1.1 eV under the gas.", "values": [{"quantity": "energy of the saddle, from the layer and the gas apart", "eV": {"r²SCAN+rVV10": 0.36, "HSE06-D3(BJ)": 0.4, "optB88-vdW": 0.18, "rev-vdW-DF2": 0.56, "ωB97M-V": 0.34}, "agreement": "The slab's 5 methods with dispersion agree on the sign, and span 0.38 eV, or 106% of r²SCAN+rVV10's value."}, {"quantity": "barrier, from the bound precursor to the saddle", "eV": {"r²SCAN+rVV10": 1.15, "HSE06-D3(BJ)": 1.26, "optB88-vdW": 1.18, "rev-vdW-DF2": 1.21, "ωB97M-V": 1.2}, "agreement": "The slab's 5 methods with dispersion span 0.11 eV, or 10% of r²SCAN+rVV10's value."}, {"quantity": "reaction energy with all the products on the surface, from the layer and the gas apart", "eV": {"r²SCAN+rVV10": -0.18, "HSE06-D3(BJ)": -0.18, "optB88-vdW": -0.31, "rev-vdW-DF2": 0.08, "ωB97M-V": -0.31}, "agreement": "The slab's 5 methods with dispersion disagree on the sign, and span 0.39 eV, or 217% of r²SCAN+rVV10's value."}, {"quantity": "reaction energy with its last product in the gas, from the layer and the gas apart", "eV": {"r²SCAN+rVV10": -0.11, "HSE06-D3(BJ)": -0.13, "optB88-vdW": -0.21, "rev-vdW-DF2": 0.1, "ωB97M-V": -0.25}, "agreement": "The slab's 5 methods with dispersion disagree on the sign, and span 0.35 eV, or 318% of r²SCAN+rVV10's value."}], "states": [{"state": "the reaction's top", "energy_eV": 0.36, "lengths_Å": {"Mo133–O106": 2.63, "Mo133–C134": 2.75}, "height_of_its_Mo_above_the_undisturbed_layer's_highest_heavy_atom_Å": -0.2, "bonded_neighbours_Å": {"O106": "H107 0.96, Al75 1.75", "Mo133": "C142 1.94, C138 2.00, C140 2.04, C144 2.06, C136 2.08", "C134": "O135 1.13"}, "bader_charges_e": {"O106": -1.4, "Mo133": 1.51, "C134": 1.16}, "gap_eV": {"r²SCAN+rVV10": 2.36, "HSE06-D3(BJ)": 3.07}, "dipole_e_Å": -0.55}, {"state": "the products on the surface", "energy_eV": -0.18, "lengths_Å": {"Mo133–O106": 2.3, "Mo133–C134": 4.4}, "height_of_its_Mo_above_the_undisturbed_layer's_highest_heavy_atom_Å": -0.4, "bonded_neighbours_Å": {"O106": "H107 0.96, Al75 1.77, Mo133 2.30", "Mo133": "C142 1.96, C138 1.99, C140 2.04, C144 2.06, C136 2.08, O106 2.30", "C134": "O135 1.13"}, "bader_charges_e": {"O106": -1.41, "Mo133": 1.5, "C134": 1.19}, "gap_eV": {"r²SCAN+rVV10": 2.63, "HSE06-D3(BJ)": 3.36}, "dipole_e_Å": -0.49}, {"state": "the surface without what leaves", "energy_eV": -0.11, "lengths_Å": {"Mo133–O106": 2.27}, "height_of_its_Mo_above_the_undisturbed_layer's_highest_heavy_atom_Å": -0.5, "bonded_neighbours_Å": {"O106": "H107 0.96, Al75 1.76, Mo133 2.27", "Mo133": "C142 1.97, C138 1.98, C144 2.04, C140 2.05, C136 2.08, O106 2.27"}, "bader_charges_e": {"O106": -1.42, "Mo133": 1.51}, "gap_eV": {"r²SCAN+rVV10": 2.71, "HSE06-D3(BJ)": 3.45}, "dipole_e_Å": -0.53}], "positions_Å": {"the reaction's top": "Al75 9.17 2.50 15.83; Al89 7.62 5.63 15.22; O106 10.17 2.60 17.27; H107 10.71 1.85 17.55; Mo133 9.18 3.95 19.30; C134 10.97 5.11 17.57; O135 11.92 5.72 17.47; C136 10.78 3.15 20.34; O137 11.67 2.72 20.93; C138 7.78 4.81 18.15; O139 7.03 5.36 17.46; C140 9.78 5.81 19.89; O141 10.00 6.83 20.37; C142 8.08 4.14 20.88; O143 7.40 4.24 21.82; C144 8.31 2.08 19.28; O145 7.77 1.09 19.47"}}, {"sort": "an attack at a lone pair of the inhibitor's O", "equation": "[C₈H₁₁O₂Si]* + Mo(CO)₆ → [C₈H₁₁O₂Si]Mo(CO)₅* + CO", "outcome": "DFT converged a saddle, which in the learned potential leads from the whole precursor to the products. On the way in between the inhibitors, the potential found no hump that lay above both its own top of the reaction and a level 1.1 eV under the gas.", "values": [{"quantity": "energy of the saddle, from the layer and the gas apart", "eV": {"r²SCAN+rVV10": 0.62, "HSE06-D3(BJ)": 0.71, "optB88-vdW": 0.47, "rev-vdW-DF2": 0.77, "ωB97M-V": 0.55}, "agreement": "The slab's 5 methods with dispersion agree on the sign, and span 0.30 eV, or 48% of r²SCAN+rVV10's value."}, {"quantity": "barrier, from the bound precursor to the saddle", "eV": {"r²SCAN+rVV10": 1.41, "HSE06-D3(BJ)": 1.57, "optB88-vdW": 1.46, "rev-vdW-DF2": 1.43, "ωB97M-V": 1.41}, "agreement": "The slab's 5 methods with dispersion span 0.16 eV, or 11% of r²SCAN+rVV10's value."}, {"quantity": "reaction energy with all the products on the surface, from the layer and the gas apart", "eV": {"r²SCAN+rVV10": 0.05, "HSE06-D3(BJ)": 0.12, "optB88-vdW": -0.09, "rev-vdW-DF2": 0.25, "ωB97M-V": -0.1}, "agreement": "The slab's 5 methods with dispersion disagree on the sign, and span 0.35 eV, about a value near zero."}, {"quantity": "reaction energy with its last product in the gas, from the layer and the gas apart", "eV": {"r²SCAN+rVV10": 0.25, "HSE06-D3(BJ)": 0.34, "optB88-vdW": 0.16, "rev-vdW-DF2": 0.43, "ωB97M-V": 0.1}, "agreement": "The slab's 5 methods with dispersion agree on the sign, and span 0.33 eV, or 132% of r²SCAN+rVV10's value."}], "states": [{"state": "the reaction's top", "energy_eV": 0.62, "lengths_Å": {"Mo133–O124": 2.82, "Mo133–C134": 2.81}, "height_of_its_Mo_above_the_undisturbed_layer's_highest_heavy_atom_Å": 0.3, "bonded_neighbours_Å": {"O124": "C123 1.44, Si111 1.67", "Mo133": "C144 1.93, C142 2.01, C140 2.04, C138 2.06, C136 2.08", "C134": "O135 1.13"}, "bader_charges_e": {"O124": -1.39, "Mo133": 1.46, "C134": 1.15}, "gap_eV": {"r²SCAN+rVV10": 2.59, "HSE06-D3(BJ)": 3.31}, "dipole_e_Å": -0.08}, {"state": "the products on the surface", "energy_eV": 0.05, "lengths_Å": {"Mo133–O124": 2.34, "Mo133–C134": 5.76}, "height_of_its_Mo_above_the_undisturbed_layer's_highest_heavy_atom_Å": -0.1, "bonded_neighbours_Å": {"O124": "C123 1.45, Si111 1.69, Mo133 2.34", "Mo133": "C144 1.95, C142 2.00, C138 2.05, C140 2.05, C136 2.08, O124 2.34", "C134": "O135 1.13"}, "bader_charges_e": {"O124": -1.4, "Mo133": 1.49, "C134": 1.22}, "gap_eV": {"r²SCAN+rVV10": 2.84, "HSE06-D3(BJ)": 3.56}, "dipole_e_Å": -0.13}, {"state": "the surface without what leaves", "energy_eV": 0.25, "lengths_Å": {"Mo133–O124": 2.33}, "height_of_its_Mo_above_the_undisturbed_layer's_highest_heavy_atom_Å": -0.1, "bonded_neighbours_Å": {"O124": "C123 1.45, Si111 1.69, Mo133 2.33", "Mo133": "C144 1.95, C142 2.00, C138 2.05, C140 2.05, C136 2.08, O124 2.33"}, "bader_charges_e": {"O124": -1.4, "Mo133": 1.49}, "gap_eV": {"r²SCAN+rVV10": 2.84, "HSE06-D3(BJ)": 3.56}, "dipole_e_Å": -0.12}]}], "rates": {"celsius": [150, 250, 350], "gas_pressure_Pa": 10, "log10_collisions_with_a_site_per_second": [4.2, 4.2, 4.1], "the_whole_molecule": {"vibrations": "estimated", "entropy_of_adsorption_J_per_mol_K_at_250_C_and_1_bar": -162, "desorption": {"log10_prefactor_per_second_at_250_C": 16.4, "arrhenius_activation_energy_eV_at_250_C": {"r²SCAN+rVV10": 0.68, "rev-vdW-DF2": 0.54, "optB88-vdW": 0.89, "HSE06-D3(BJ)": 0.75, "ωB97M-V": 0.75}, "log10_rate_constant_per_second": {"r²SCAN+rVV10": [8.2, 9.8, 10.8], "rev-vdW-DF2": [9.9, 11.2, 12.0], "optB88-vdW": [5.8, 7.9, 9.2], "HSE06-D3(BJ)": [7.4, 9.2, 10.3], "ωB97M-V": [7.4, 9.2, 10.3], "spread": [4.1, 3.3, 2.8]}}, "log10_share_of_sites_taken_if_it_did_not_react": {"r²SCAN+rVV10": [-4.0, -5.7, -6.7], "rev-vdW-DF2": [-5.7, -7.0, -7.9], "optB88-vdW": [-1.6, -3.7, -5.1], "HSE06-D3(BJ)": [-3.2, -5.0, -6.2], "ωB97M-V": [-3.2, -5.0, -6.2], "spread": [4.1, 3.3, 2.8]}}, "reactions": [{"equation": "Mo(CO)₆ → Mo(CO)₅* + CO", "vibrations": "calculated and estimated", "over_its_transition_state_from_the_bound_molecule": {"log10_prefactor_per_second_at_250_C": 12.1, "arrhenius_activation_energy_eV_at_250_C": {"r²SCAN+rVV10": 1.13, "rev-vdW-DF2": 1.19, "optB88-vdW": 1.16, "HSE06-D3(BJ)": 1.24, "ωB97M-V": 1.18}, "log10_rate_constant_per_second": {"r²SCAN+rVV10": [-1.3, 1.2, 3.0], "rev-vdW-DF2": [-2.1, 0.6, 2.4], "optB88-vdW": [-1.7, 0.9, 2.7], "HSE06-D3(BJ)": [-2.7, 0.1, 2.1], "ωB97M-V": [-1.9, 0.7, 2.6], "spread": [1.4, 1.1, 0.9]}}, "log10_reverse_rate_constant_per_second": {"r²SCAN+rVV10": [5.9, 7.1, 7.9], "rev-vdW-DF2": [6.6, 7.7, 8.4], "optB88-vdW": [6.5, 7.6, 8.3], "HSE06-D3(BJ)": [5.4, 6.7, 7.6], "ωB97M-V": [4.6, 6.1, 7.1], "spread": [2.0, 1.6, 1.3]}, "desorption_of_its_by_product": "at once", "log10_chance_that_a_colliding_molecule_reacts_before_it_leaves": {"r²SCAN+rVV10": [-9.6, -8.6, -7.9], "rev-vdW-DF2": [-12.0, -10.6, -9.5], "optB88-vdW": [-7.5, -6.9, -6.5], "HSE06-D3(BJ)": [-10.1, -9.0, -8.3], "ωB97M-V": [-9.4, -8.4, -7.8], "spread": [4.5, 3.7, 3.0]}, "log10_rate_per_site_per_second_if_it_were_the_only_reaction": {"r²SCAN+rVV10": [-5.4, -4.4, -3.8], "rev-vdW-DF2": [-7.8, -6.4, -5.4], "optB88-vdW": [-3.3, -2.8, -2.4], "HSE06-D3(BJ)": [-5.9, -4.9, -4.1], "ωB97M-V": [-5.2, -4.3, -3.6], "spread": [4.5, 3.6, 3.0]}}, {"equation": "[C₈H₁₁O₂Si]* + Mo(CO)₆ → [C₈H₁₁O₂Si]Mo(CO)₅* + CO, where the inhibitor's group is in square brackets", "vibrations": "calculated and estimated", "over_its_transition_state_from_the_bound_molecule": {"log10_prefactor_per_second_at_250_C": 12.0, "log10_rate_constant_per_second": {"r²SCAN+rVV10": [-4.7, -1.5, 0.7], "rev-vdW-DF2": [-4.8, -1.6, 0.6], "optB88-vdW": [-5.2, -2.0, 0.3], "HSE06-D3(BJ)": [-6.5, -3.0, -0.6], "ωB97M-V": [-4.6, -1.4, 0.7], "spread": [1.9, 1.6, 1.3]}}, "log10_rate_per_site_per_second_if_it_were_the_only_reaction": {"r²SCAN+rVV10": [-8.7, -7.1, -6.1], "rev-vdW-DF2": [-10.5, -8.6, -7.3], "optB88-vdW": [-6.9, -5.7, -4.8], "HSE06-D3(BJ)": [-9.8, -8.0, -6.8], "ωB97M-V": [-7.9, -6.5, -5.5], "spread": [3.6, 2.9, 2.5]}}]}}, "run_times": ["annealing of the layer with the learned potential PET-MAD and D3(BJ), 2 runs (132 to 153 atoms): 362 to 459 s each on 16 vCPUs (Intel Xeon).", "search for the precursor's poses on the layer with the learned potential PET-MAD and D3(BJ), 2 runs (145 to 166 atoms): 861 to 898 s each on 16 vCPUs (AMD EPYC, Intel Xeon).", "search for the precursor's reaction in the layer with the learned potential PET-MAD and D3(BJ), 4 runs (145 to 166 atoms): 2,009 to 4,084 s each on 16 vCPUs (AMD EPYC, Intel Xeon).", "r²SCAN+rVV10 relaxation of a molecule in the DFT code, with the learned potential PET-MAD choosing the steps, 2 runs (2 to 13 atoms): 14 to 85 s each on 8 vCPUs (AMD EPYC).", "r²SCAN+rVV10 single point of a molecule in the DFT code, with a search for lower electronic states, 2 runs (2 to 13 atoms): 18 to 46 s each on 8 vCPUs (AMD EPYC).", "r²SCAN+rVV10 relaxation, with the learned potential PET-MAD choosing the steps, 21 runs (132 to 166 atoms): 40 to 288 s each on 16 vCPUs (AMD EPYC, Intel Xeon).", "anneals by molecular dynamics, and relaxations with a learned potential, and not DFT, 6 runs (145 to 166 atoms): 71 to 139 s each on one shared H100.", "r²SCAN+rVV10 single point, with a search for lower electronic states, 16 runs (132 to 166 atoms): 87 to 617 s each on 16 vCPUs (AMD EPYC, Intel Xeon).", "r²SCAN+rVV10 search for a saddle in the DFT code, with the learned potential PET-MAD choosing the steps, 5 runs (145 to 166 atoms): 112 to 348 s each on 16 vCPUs (AMD EPYC, Intel Xeon).", "rev-vdW-DF2 single point, with a search for lower electronic states, 2 runs (132 to 153 atoms): 35 to 58 s each on 16 vCPUs (AMD EPYC).", "optB88-vdW single point, with a search for lower electronic states, 2 runs (132 to 153 atoms): 36 to 59 s each on 16 vCPUs (AMD EPYC).", "HSE06-D3(BJ) single point, with a search for lower electronic states, 2 runs (132 to 153 atoms): 333 to 424 s each on 16 vCPUs (Intel Xeon).", "ωB97M-V single point, with a search for lower electronic states, 2 runs (132 to 153 atoms): 375 to 455 s each on 16 vCPUs (AMD EPYC).", "rev-vdW-DF2 single point of a molecule in the DFT code, with a search for lower electronic states, 2 runs (2 to 13 atoms): 12 to 25 s each on 8 vCPUs (AMD EPYC).", "optB88-vdW single point of a molecule in the DFT code, with a search for lower electronic states, 2 runs (2 to 13 atoms): 10 to 25 s each on 8 vCPUs (AMD EPYC).", "HSE06-D3(BJ) single point of a molecule in the DFT code, with a search for lower electronic states (13 atoms): 9 s on one H200.", "ωB97M-V single point of a molecule in the DFT code, with a search for lower electronic states (13 atoms): 17 s on one H200.", "HSE06-D3(BJ) single point of a molecule in the DFT code, with a search for lower electronic states (2 atoms): 11 s on 8 vCPUs (AMD EPYC).", "ωB97M-V single point of a molecule in the DFT code, with a search for lower electronic states (2 atoms): 28 s on 8 vCPUs (AMD EPYC).", "rev-vdW-DF2 single points on 7 structures in the DFT code, with a search for lower electronic states, 2 runs (145 to 166 atoms): 341 to 860 s each on 16 vCPUs (AMD EPYC, Intel Xeon).", "optB88-vdW single points on 7 structures in the DFT code, with a search for lower electronic states, 2 runs (145 to 166 atoms): 346 to 854 s each on 16 vCPUs (AMD EPYC, Intel Xeon).", "HSE06-D3(BJ) single points on 7 structures in the DFT code, with a search for lower electronic states, 2 runs (145 to 166 atoms): 1,095 to 1,314 s each on 16 vCPUs (AMD EPYC).", "ωB97M-V single points on 7 structures in the DFT code, with a search for lower electronic states, 2 runs (145 to 166 atoms): 5,233 to 14,140 s each on 16 vCPUs (AMD EPYC, Intel Xeon).", "r²SCAN+rVV10 force constants by finite differences in the DFT code, 5 runs (132 to 166 atoms): 123 to 776 s each on 16 vCPUs (AMD EPYC, Intel Xeon).", "r²SCAN+rVV10 force constants by finite differences in the DFT code (13 atoms): 432 s on 8 vCPUs (AMD EPYC)."]}